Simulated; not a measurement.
{"formula": "ZnTe2O5", "space_group": "Pbcn", "property": "effective masses", "method": {"name": "r²SCAN without spin–orbit coupling or phonons, as the bare bands' conductivity masses, averaged over each edge's carriers at 300 K", "program": "The DFT code and BoltzTraP2 26.3.1", "known_error": "In our tests against HSE06 with spin–orbit coupling, r²SCAN's mean masses were 8% off for the electrons of 12 semiconductors and 13% off for the holes of nine, which were mostly too light."}, "notes": ["A carrier's mass is the harmonic mean over directions.", "The distance to the next band is the least at one k-point, among the states within 0.1 eV of the edge.", "Spin–orbit coupling on its heavy atoms can change the masses markedly.", "The remaining notes are on the crystal's structure and ground state.", "The gap in r²SCAN is typically 20 to 30% too narrow, by our tests."], "caution": "The crystal's structure or ground state is in some doubt; see the notes after the results.", "values": {"electron_mass_mₑ": 1.2, "electron_masses_by_direction_mₑ": {"along c": 0.71, "along b": 1.2, "along a": 2.6}, "electron_density_of_states_mass_mₑ": 1.7, "effective_density_of_conduction_states_at_300_K_per_cm3": 5.6e+19, "conduction_bottom_at": "Γ", "distance_to_the_next_conduction_band_eV": 0.0, "hole_mass_mₑ": 0.68, "hole_masses_by_direction_mₑ": {"along c": 0.35, "along b": 1.1, "along a": 1.4}, "hole_density_of_states_mass_mₑ": 0.81, "effective_density_of_valence_states_at_300_K_per_cm3": 1.8e+19, "valence_top_at": "Γ", "distance_to_the_next_valence_band_eV": 0.33}, "structure": {"cell": {"a": 7.275, "b": 10.751, "c": 5.993}, "sites": [["Zn", "4c", 0, 0.0569, 0.25], ["Te", "8d", 0.1337, 0.3456, 0.0086], ["O", "4c", 0, 0.4377, 0.25], ["O", "8d", 0.1486, 0.0648, 0.5468], ["O", "8d", 0.193, 0.2073, 0.1849]], "relaxed_in": "r²SCAN", "starting_structure": "a calculated one from the Alexandria database"}, "ground_state": {"method": "r²SCAN", "program": "dft", "energy_above_hull_meV_per_atom": 25, "magnetic_order": "none"}, "notes_on_the_results": {"notes": ["The remaining notes are on the crystal's structure and ground state.", "Another structure of this formula, one from the Materials Project in space group Pnma, lies 8 meV per atom below the crystal."]}, "run_times": {"this_property": ["r²SCAN single point with band energies, 6 runs (32 atoms, 24 k-points): from 15 s (bands at 30 k-points) to 72 s (bands at 320 k-points) on 16 vCPUs (Intel Xeon), summing to 4.5 min.", "BoltzTraP2, band interpolation and Boltzmann transport (32 atoms, 6 bands, 558 irreducible k-points): 9 s on 4 vCPUs (Intel Xeon).", "Together these used 72 vCPU-minutes."]}}